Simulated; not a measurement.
{"formula": "Sr4OCl6", "space_group": "P6_3mc", "property": "band gap", "method": {"name": "HSE06, without phonons or spin–orbit coupling, but for the values that name the coupling", "program": "dft"}, "values": {"band_gap_eV": 6.18, "gap_type": "indirect", "valence_top_at": "H", "conduction_bottom_at": "Γ", "least_direct_gap_eV": 6.27, "least_direct_gap_at": "Γ", "band_gap_with_spin_orbit_eV": 6.17}, "structure": {"cell": {"a": 9.436, "c": 7.162}, "sites": [["Sr", "2b", "1/3", "2/3", 0], ["Sr", "6c", 0.1964, 0.8036, 0.4313], ["O", "2b", "1/3", "2/3", 0.3271], ["Cl", "6c", 0.1401, 0.8599, 0.0387], ["Cl", "6c", 0.4672, 0.5328, 0.7196]], "relaxed_in": "r²SCAN+rVV10", "starting_structure": "a measured one from the Crystallography Open Database"}, "ground_state": {"method": "r²SCAN+rVV10", "program": "dft", "energy_above_hull_meV_per_atom": 0, "band_gap_eV": 5.31, "magnetic_order": "none"}, "notes_on_the_results": {"notes": ["The gap with spin–orbit coupling is HSE06's, less the 0.01 eV that the coupling takes from the gap in r²SCAN on this structure."], "on_the_method": {"known_error": "In our tests on 19 crystals other than halides to which it gave over 6 eV, HSE06 missed the measured gap, mostly an edge of absorption, by 0.65 eV on average, and was usually too narrow."}}, "run_times": {"this_property": ["HSE06 single point with band energies (22 atoms, 12 k-points, bands at 5 k-points): 48 s on 16 vCPUs (AMD EPYC).", "r²SCAN single point, 2 runs (22 atoms): 25 s (36 k-points) and 32 s (96 k-points) on 4 vCPUs (AMD EPYC).", "r²SCAN single point with band energies, 2 runs (22 atoms, 36 k-points): 14 s (bands at 14 k-points) and 27 s (bands at 41 k-points) on 16 vCPUs (AMD EPYC).", "r²SCAN single point with band energies (22 atoms, 36 k-points, bands at 12 k-points): 39 s on 4 vCPUs (AMD EPYC).", "r²SCAN+SOC single point with band energies (22 atoms, 36 k-points, with a search for the band edges over many further k-points): 2.0 min on 16 vCPUs (AMD EPYC).", "Together these used 62 vCPU-minutes.", "Of these, the runs added for a study of the band edges with spin–orbit coupling (methods run: r²SCAN, r²SCAN+SOC) used 49 vCPU-minutes.", "A calculation may also rest on runs that weren't added for it."]}}